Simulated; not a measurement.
{"formula": "MgB2O4", "space_group": "C2/c", "property": "shifts of the vibrations at Γ with pressure", "method": {"name": "harmonic modes at Γ, from force constants by perturbation theory in r²SCAN, in cells with 2% less and more volume, with the shape and atoms relaxed", "program": "The DFT code, with our own scripts for the modes and their slopes", "known_error": "In our tests on 14 insulators without moments, half of 62 measured slopes, all under 10 cm⁻¹ per GPa, were met within 0.4, and nine in ten within 1.1."}, "notes": ["A Grüneisen parameter is −d ln ν/d ln V, and a slope is that times the frequency over the bulk modulus, both at zero pressure and 0 K.", "Polar modes are taken at their transverse frequencies.", "In our tests, two codes' Grüneisen parameters differed by up to 0.15 for lines above 170 cm⁻¹, and mostly by up to 0.4 for those from 90 to 150, and none under 90 was compared.", "The cell's angles change too, so the axes' changes needn't add up to the volume's.", "The remaining notes are on the crystal's structure and ground state.", "The gap in r²SCAN is typically 20 to 30% too narrow, by our tests."], "values": {"highest_mode_slope_cm-1_per_GPa": 3.8, "highest_mode_gruneisen_parameter": 0.53, "least_gruneisen_parameter_of_modes_from_50_cm-1": 0.25, "modes": [{"frequency_cm-1": 231, "symmetry": "Bg", "allowed_in": "Raman", "gruneisen_parameter": 1.5, "slope_cm-1_per_GPa": 2.2, "kinetic_energy_and_motion": "Mg 85%"}, {"frequency_cm-1": 264, "symmetry": "Au", "allowed_in": "infrared", "gruneisen_parameter": 4.19, "slope_cm-1_per_GPa": 7.0, "kinetic_energy_and_motion": "Mg 65%, O 32%"}, {"frequency_cm-1": 277, "symmetry": "Bu", "allowed_in": "infrared", "gruneisen_parameter": 2.49, "slope_cm-1_per_GPa": 4.4, "kinetic_energy_and_motion": "Mg 51%, O 46%"}, {"frequency_cm-1": 284, "symmetry": "Ag", "allowed_in": "Raman", "gruneisen_parameter": 2.76, "slope_cm-1_per_GPa": 5.0, "kinetic_energy_and_motion": "Mg 86%"}, {"frequency_cm-1": 302, "symmetry": "Ag", "allowed_in": "Raman", "gruneisen_parameter": 0.94, "slope_cm-1_per_GPa": 1.8, "kinetic_energy_and_motion": "O 76%, B 23%"}, {"frequency_cm-1": 326, "symmetry": "Bu", "allowed_in": "infrared", "gruneisen_parameter": 1.03, "slope_cm-1_per_GPa": 2.1, "kinetic_energy_and_motion": "Mg 58%, O 37%"}, {"frequency_cm-1": 341, "symmetry": "Bg", "allowed_in": "Raman", "gruneisen_parameter": 1.44, "slope_cm-1_per_GPa": 3.1, "kinetic_energy_and_motion": "O 60%, Mg 37%"}, {"frequency_cm-1": 362, "symmetry": "Au", "allowed_in": "infrared", "gruneisen_parameter": 1.58, "slope_cm-1_per_GPa": 3.6, "kinetic_energy_and_motion": "O 89%"}, {"frequency_cm-1": 401, "symmetry": "Bg", "allowed_in": "Raman", "gruneisen_parameter": 1.28, "slope_cm-1_per_GPa": 3.3, "kinetic_energy_and_motion": "Mg 59%, O 38%"}, {"frequency_cm-1": 408, "symmetry": "Au", "allowed_in": "infrared", "gruneisen_parameter": 0.8, "slope_cm-1_per_GPa": 2.1, "kinetic_energy_and_motion": "O 75%, B 20%"}, {"frequency_cm-1": 421, "symmetry": "Bu", "allowed_in": "infrared", "gruneisen_parameter": 0.73, "slope_cm-1_per_GPa": 1.9, "kinetic_energy_and_motion": "O 65%, Mg 23%"}, {"frequency_cm-1": 429, "symmetry": "Ag", "allowed_in": "Raman", "gruneisen_parameter": 0.64, "slope_cm-1_per_GPa": 1.8, "kinetic_energy_and_motion": "O 79%, B 15%"}, {"frequency_cm-1": 444, "symmetry": "Ag", "allowed_in": "Raman", "gruneisen_parameter": 1.22, "slope_cm-1_per_GPa": 3.5, "kinetic_energy_and_motion": "O 86%"}, {"frequency_cm-1": 470, "symmetry": "Bu", "allowed_in": "infrared", "gruneisen_parameter": 1.18, "slope_cm-1_per_GPa": 3.5, "kinetic_energy_and_motion": "O 76%, Mg 20%"}, {"frequency_cm-1": 471, "symmetry": "Bg", "allowed_in": "Raman", "gruneisen_parameter": 1.03, "slope_cm-1_per_GPa": 3.1, "kinetic_energy_and_motion": "O 73%"}, {"frequency_cm-1": 508, "symmetry": "Au", "allowed_in": "infrared", "gruneisen_parameter": 0.68, "slope_cm-1_per_GPa": 2.2, "kinetic_energy_and_motion": "O 93%"}, {"frequency_cm-1": 587, "symmetry": "Bg", "allowed_in": "Raman", "gruneisen_parameter": 0.7, "slope_cm-1_per_GPa": 2.6, "kinetic_energy_and_motion": "O 80%, B 18%"}, {"frequency_cm-1": 600, "symmetry": "Bg", "allowed_in": "Raman", "gruneisen_parameter": 0.77, "slope_cm-1_per_GPa": 3.0, "kinetic_energy_and_motion": "O 86%; stretches B–O"}, {"frequency_cm-1": 605, "symmetry": "Ag", "allowed_in": "Raman", "gruneisen_parameter": 0.76, "slope_cm-1_per_GPa": 2.9, "kinetic_energy_and_motion": "O 51%, B 46%"}, {"frequency_cm-1": 634, "symmetry": "Ag", "allowed_in": "Raman", "gruneisen_parameter": 0.7, "slope_cm-1_per_GPa": 2.8, "kinetic_energy_and_motion": "O 81%, B 19%; stretches B–O"}, {"frequency_cm-1": 650, "symmetry": "Bg", "allowed_in": "Raman", "gruneisen_parameter": 0.25, "slope_cm-1_per_GPa": 1.1, "kinetic_energy_and_motion": "B 62%, O 37%"}, {"frequency_cm-1": 652, "symmetry": "Bu", "allowed_in": "infrared", "gruneisen_parameter": 0.38, "slope_cm-1_per_GPa": 1.6, "kinetic_energy_and_motion": "O 86%"}, {"frequency_cm-1": 708, "symmetry": "Au", "allowed_in": "infrared", "gruneisen_parameter": 0.77, "slope_cm-1_per_GPa": 3.5, "kinetic_energy_and_motion": "O 89%"}, {"frequency_cm-1": 717, "symmetry": "Ag", "allowed_in": "Raman", "gruneisen_parameter": 0.25, "slope_cm-1_per_GPa": 1.1, "kinetic_energy_and_motion": "O 64%, B 36%"}, {"frequency_cm-1": 755, "symmetry": "Bu", "allowed_in": "infrared", "gruneisen_parameter": 0.7, "slope_cm-1_per_GPa": 3.3, "kinetic_energy_and_motion": "O 88%"}, {"frequency_cm-1": 787, "symmetry": "Bg", "allowed_in": "Raman", "gruneisen_parameter": 0.53, "slope_cm-1_per_GPa": 2.7, "kinetic_energy_and_motion": "O 95%"}, {"frequency_cm-1": 790, "symmetry": "Au", "allowed_in": "infrared", "gruneisen_parameter": 0.58, "slope_cm-1_per_GPa": 2.9, "kinetic_energy_and_motion": "B 62%, O 38%; stretches B–O"}, {"frequency_cm-1": 852, "symmetry": "Ag", "allowed_in": "Raman", "gruneisen_parameter": 0.61, "slope_cm-1_per_GPa": 3.3, "kinetic_energy_and_motion": "O 98%"}, {"frequency_cm-1": 864, "symmetry": "Bg", "allowed_in": "Raman", "gruneisen_parameter": 0.44, "slope_cm-1_per_GPa": 2.4, "kinetic_energy_and_motion": "O 79%, B 20%"}, {"frequency_cm-1": 943, "symmetry": "Au", "allowed_in": "infrared", "gruneisen_parameter": 0.47, "slope_cm-1_per_GPa": 2.8, "kinetic_energy_and_motion": "O 60%, B 40%; stretches B–O"}, {"frequency_cm-1": 945, "symmetry": "Bu", "allowed_in": "infrared", "gruneisen_parameter": 0.49, "slope_cm-1_per_GPa": 3.0, "kinetic_energy_and_motion": "B 78%, O 22%; stretches B–O"}, {"frequency_cm-1": 964, "symmetry": "Ag", "allowed_in": "Raman", "gruneisen_parameter": 0.98, "slope_cm-1_per_GPa": 6.0, "kinetic_energy_and_motion": "B 55%, O 45%; stretches B–O"}, {"frequency_cm-1": 989, "symmetry": "Au", "allowed_in": "infrared", "gruneisen_parameter": 0.5, "slope_cm-1_per_GPa": 3.1, "kinetic_energy_and_motion": "O 55%, B 45%; stretches B–O"}, {"frequency_cm-1": 991, "symmetry": "Bu", "allowed_in": "infrared", "gruneisen_parameter": 0.41, "slope_cm-1_per_GPa": 2.6, "kinetic_energy_and_motion": "B 68%, O 31%; stretches B–O"}, {"frequency_cm-1": 998, "symmetry": "Bu", "allowed_in": "infrared", "gruneisen_parameter": 0.67, "slope_cm-1_per_GPa": 4.2, "kinetic_energy_and_motion": "B 68%, O 32%; stretches B–O"}, {"frequency_cm-1": 1102, "symmetry": "Bg", "allowed_in": "Raman", "gruneisen_parameter": 0.68, "slope_cm-1_per_GPa": 4.8, "kinetic_energy_and_motion": "B 90%; stretches B–O"}, {"frequency_cm-1": 1111, "symmetry": "Au", "allowed_in": "infrared", "gruneisen_parameter": 0.65, "slope_cm-1_per_GPa": 4.6, "kinetic_energy_and_motion": "B 88%; stretches B–O"}, {"frequency_cm-1": 1138, "symmetry": "Ag", "allowed_in": "Raman", "gruneisen_parameter": 0.44, "slope_cm-1_per_GPa": 3.1, "kinetic_energy_and_motion": "B 89%; stretches B–O"}, {"frequency_cm-1": 1144, "symmetry": "Bg", "allowed_in": "Raman", "gruneisen_parameter": 0.53, "slope_cm-1_per_GPa": 3.8, "kinetic_energy_and_motion": "B 69%, O 31%; stretches B–O"}], "bulk_modulus_GPa": 157, "percent_change_of_axes_for_1_percent_of_volume": {"a": 0.34, "b": 0.45, "c": 0.13}}, "structure": {"cell": {"a": 9.274, "b": 5.597, "c": 4.439, "beta": 108.08}, "sites": [["Mg", "4e", 0, 0.1691, 0.25], ["B", "8f", 0.188, 0.392, 0.879], ["O", "8f", 0.1394, 0.4131, 0.538], ["O", "8f", 0.143, 0.151, 0.9774]], "relaxed_in": "r²SCAN", "starting_structure": "a calculated one from the Open Quantum Materials Database"}, "ground_state": {"method": "r²SCAN", "program": "dft", "energy_above_hull_meV_per_atom": 34, "magnetic_order": "none"}, "notes_on_the_results": {"notes": ["A separate calculation of its harmonic spectrum, by frozen waves, found no imaginary mode at its own wavevectors."]}, "run_times": {"this_property": ["r²SCAN relaxation in a fixed cell, 3 runs (14 atoms, 432 k-points): from 8 s (3 steps) to 19 s (4 steps) on 16 vCPUs, summing to 37 s.", "r²SCAN relaxation in a fixed cell, 4 runs (14 atoms, 432 k-points, 5 steps): 38 s to 2.0 min each on 4 vCPUs, summing to 4.0 min.", "r²SCAN DFPT Γ-point phonons with their ground state, 3 runs (14 atoms, 80 k-points): 8 to 26 s each on 16 vCPUs, summing to 45 s.", "Together these used 38 vCPU-minutes."]}}